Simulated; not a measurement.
{"formula": "BaAg3Sn", "space_group": "I4mm", "property": "electric field gradients and quadrupole couplings", "method": {"name": "r²SCAN", "program": "dft", "known_error": "In our tests on 74 crystals, 83 quadrupole couplings of various elements lay typically 10% from the measured ones, and within 25% four times in five, though small ones can be far off."}, "notes": ["The gradients are for atoms at rest. Vzz is the tensor's principal value of largest size. A coupling is the size of eQVzz/h, for the isotope's tabulated quadrupole moment Q (Stone, IAEA, INDC(NDS)-0833, 2021). A site's number counts its element's sites in the structure's order.", "Spin–orbit coupling is left out, which can move the gradients at and beside Sn. In our tests it moved some heavy elements' by next to nothing, and Bi's in Bi₂Se₃ by over half."], "caution": "Some of these results are doubtful; see the notes after them.", "values": {"sites": {"Ba": {"Vzz_1e21_V_per_m2": -4.4, "asymmetry": 0.0, "Vzz_axis": "along c (along its bonds to Ag and Sn)", "isotope": "137Ba", "quadrupole_coupling_size_MHz": 25.1, "highest_NQR_line_MHz": 12.6}, "Ag1": {"Vzz_1e21_V_per_m2": -5.28, "asymmetry": 0.0}, "Ag2": {"Vzz_1e21_V_per_m2": 9.49, "asymmetry": 0.81}, "Sn": {"Vzz_1e21_V_per_m2": 6.12, "asymmetry": 0.0}}}, "structure": {"cell": {"a": 5.021, "c": 10.369}, "sites": [["Ba", "2a", 0, 0, 0], ["Ag", "2a", 0, 0, 0.3674], ["Ag", "4b", 0, 0.5, 0.2441], ["Sn", "2a", 0, 0, 0.6346]], "relaxed_in": "r²SCAN", "starting_structure": "a calculated one from the Alexandria database"}, "ground_state": {"method": "r²SCAN", "program": "dft", "energy_above_hull_meV_per_atom": 61, "magnetic_order": "none"}, "notes_on_the_results": {"notes": ["At Ag1, Ag2 and Sn, a coarser mesh of k-points may change the gradient by up to a quarter, or by 0.04 × 10²¹ V/m² where it is small.", "Where the asymmetry is near 1, Vzz's sign and axis say little.", "The remaining notes are on the crystal's structure and ground state.", "The crystal's relaxation began in space group Fmm2 with 5 atoms in the primitive cell, and ended within 0.03 Å of the higher symmetry of space group I4mm."]}, "run_times": {"this_property": ["r²SCAN single point with electric field gradients, 2 runs (5 atoms): 68 s (1,600 k-points) and 74 s (3,200 k-points) on 4 vCPUs (Intel Xeon)."]}}